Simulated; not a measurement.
{"property": "core-level binding energies and their shifts (XPS)", "surface": "Mo(110), with half a layer of O in threefold hollows (2×1)", "species": "Ru(dmbd)(CO)3 (tricarbonyl(2,3-dimethylbutadiene)ruthenium), after a reaction on the surface. It is split into C8H10O2Ru (bonded to the surface's Mo and O) and CO (bonded to the surface's Mo). Within the adsorbate 1 Ru–C bond opened.", "structure_from": "r²SCAN+rVV10 in our DFT code relaxed it, after a search with a learned potential. That search was for the whole adsorbate and met this product on the way, so other products may lie lower, and the barrier to it wasn't calculated. In that functional it lies at -2.00 eV from the clean slab and the free adsorbate.", "series": ["Core levels of the products of the adsorption of compounds of Ru on Mo(110), with half a layer of O in threefold hollows (2×1), changing the ligands", "Core levels of the products of the adsorption of Ru(dmbd)(CO)3 on metals with adsorbed O, changing the metal, with its usual cover of O", "Core levels of the products of the adsorption of Ru(dmbd)(CO)3 on the metals, nitrides and oxides that meet in selective deposition, changing the surface"], "slab": "The slab was cut from the bulk crystal, with 4 atomic layers. The lowest 2 are held at the bulk's places. Here its cell has 64 Mo, 11 O, Ru, 9 C and 10 H in all, on 1.12 nm², which makes 0.89 of the added species per nm². The pattern of O is borrowed from W(110).", "definition": "A binding energy is the energy that takes one electron out of that atom's core shell, with the other electrons relaxed and the nuclei held, as in the main line of an X-ray photoelectron spectrum (XPS). It counts from the Fermi level. For a shift from a gas, the clean face's work function is added. A shift is this line less the other, so that a positive one is a higher binding energy. Its initial-state part is the change in the depth of the shell's Kohn–Sham level without a hole, and its final-state part is the rest, which is negative where the hole is better screened. Satellites, multiplets and vibrations are left out.", "method": "Plane-wave PAW DFT in VASP 6.6.1, in r²SCAN, RPBE and PBEsol, all on that one structure, with a cutoff of 450 eV, real-space projectors, Gaussian smearing of 0.15 eV, a Γ-centred 3×3 mesh, and the Coulomb kernel cut off across the vacuum. The PAW files are Mo_sv, O, Ru, C and H. Each energy is the difference of two self-consistent total energies, with and without the hole (ΔSCF). The hole is spherical and has no spin, and the rest of the core is frozen. The runs have no spin. The electron goes to the Fermi level. Our own classical correction, for a charge and its mirror image with the calculated dipole, takes out the repulsion of the hole's periodic images. Charges are Bader's, from critic2, and count the hole's own. They're only a rough guide to a shift, since a hole makes its atom's basin swell, and the border between two atoms of one element moves easily. So a species' gain of Bader electrons overstates what the hole draws from the slab, most of all where its atom is bonded to the surface. A bond here is a distance within about 0.4 Å of the sum of two covalent radii.", "scale": "The calculation gives only differences, so each functional is made to match one measured line of each element, which no shift depends on: Ru 3d5/2 at 280 eV from the Fermi level in ruthenium (as given by the X-Ray Data Booklet); O 1s at 539.9 eV in H2O gas (as given by Ozaki et al., 2016); C 1s at 290.84 eV in CH4 gas (as given by Wang and Chong, 2025); Mo 3d5/2 at 227.9 eV from the Fermi level in molybdenum (as given by the X-Ray Data Booklet).", "known_errors": "Our lab check was on faces of metals, clean and with atoms or small molecules. r²SCAN missed 19 measured shifts of the substrate's own top atoms by 0.07 eV on average, or 20% of their mean size (RPBE by 0.06 eV and PBEsol by 0.06 eV), and by 0.1 at most, and had the right sign in 15 of the 15 of 0.2 eV or more. It missed 34 binding energies by 0.20 eV on average, or 0.05% (RPBE by 0.26 eV and PBEsol by 0.27 eV), and by 0.7 at most. In a change of those from one species or surface to another it missed by 0.29 eV, or 23% of the changes' mean size. That met our own marks. It had no case like this one, with such a species on this sort of substrate, so these values' errors may be larger. A transition metal's own line in a compound is less sure: r²SCAN missed 6 measured shifts of Ti, Cr, Fe and Co between gases by 0.45 eV on average, or 18% (HSE06 by 0.30 eV). The scale of Ru is set in a metallic crystal, and carries over to other materials less well. On such scales r²SCAN's binding energies of gases were off from measurements by -0.1 to +0.1 eV for Sn, -1.2 to -0.3 eV for Ti, -1.1 to -0.3 eV for Cr, +0.3 to +0.4 eV for Fe and +0.2 to +0.9 eV for Co (at most 0.3%), and no other element was tested. A distance between such a line and another element's has that error too, and shifts between like compounds should be surer. On the molecules by which we chose the PAW files, r²SCAN's shifts differed on average from those of all-electron PySCF, whose whole core relaxes, by 0.34 eV for Ru (5%; 3 molecules; 0.07 eV in the final-state part alone), 0.03 eV for O (2%; 8 molecules; 0.05 eV in the final-state part alone), 0.05 eV for C (1%; 10 molecules; 0.03 eV in the final-state part alone) and 0.17 eV for Mo (3%; 4 molecules; 0.04 eV in the final-state part alone). In tests on Al, Cu or Ru, a line moved by 0.02 eV on average and 0.07 at most with the holes twice as far apart, at the same coverage (6 holes, in PBEsol); by 0.01 eV on average and 0.02 at most with a finer k-mesh (6 holes, in PBEsol); by 0.04 eV on average and 0.14 at most with a cutoff of 600 eV and exact projectors (6 holes, in r²SCAN). At the top of a tall species the holes' distance moved one by 0.11 eV. No thicker slab of a metal was tested. No shift of a surface species from a free molecule was checked against measurements, and such a one also has the error of the face's vacuum level. The lines are for this coverage, and include the field of the species in the other cells. In three PBEsol tests outside metals, a quarter of the coverage moved a line by 0.14 to 0.37 eV, or 14 to 27% of the species' change to the vacuum level. A line also depends on its structure: bonds 0.02 Å shorter moved one molecule's Hf 4f by 0.22 eV.", "not_calculated": "The lines of 4 further sorts of atom in or beside the species.", "substrate": {"about": "Its own lines are of a hole in a supercell of 64 atoms of the bulk crystal, at the slab's calculated lattice. The scales' crystals have lattices of their own, so even a pure metal's line can differ a little from the one that sets its scale.", "binding_energy_eV": {"Mo 3d5/2": {"r²SCAN": 227.9, "RPBE": 227.9, "PBEsol": 227.9}}, "clean_face's_work_function_eV": {"r²SCAN": 5.09, "RPBE": 4.9, "PBEsol": 5.16}, "work_function_with_the_species_in_r²SCAN_eV": 4.13}, "lines": [{"line": "Ru 3d5/2", "atom": "Ru1", "which_is": "Ru in C8H10O2Ru, bonded to 6 C, and to O and 2 Mo of the surface", "atoms_like_it_with_itself": 1, "bond_lengths_ang": {"C": [1.86, 2.02, 2.24, 2.25, 2.32, 2.39], "surface O": [2.16], "surface Mo": [2.66, 3.16]}, "height_over_the_clean_face's_outermost_heavy_atom_ang": 1.4, "binding_energy_eV": {"r²SCAN": 280.64, "RPBE": 280.59, "PBEsol": 280.55}, "shifts": [{"from": "free Ru(dmbd)(CO)3's Ru bonded to 7 C", "eV": {"r²SCAN": -1.67, "RPBE": -1.72, "PBEsol": -1.52}, "initial-state_part_in_r²SCAN_eV": 0.9, "final-state_part_in_r²SCAN_eV": -2.57}], "in_r²SCAN": {"bader_charge_without_and_with_the_hole_e": [0.64, 0.29], "species'_gain_of_bader_electrons_with_the_hole": 1.03, "correction_for_the_hole's_images_already_included_eV": 0.0}}, {"line": "O 1s", "atom": "O2", "which_is": "O in C8H10O2Ru, bonded to C, and to 2 Mo of the surface", "atoms_like_it_with_itself": 1, "bond_lengths_ang": {"C": [1.26], "surface Mo": [2.27, 2.34]}, "height_over_the_clean_face's_outermost_heavy_atom_ang": 0.8, "binding_energy_eV": {"r²SCAN": 531.66, "RPBE": 531.65, "PBEsol": 531.82}, "shifts": [{"from": "free Ru(dmbd)(CO)3's O bonded to C", "eV": {"r²SCAN": -2.41, "RPBE": -2.43, "PBEsol": -2.2}, "initial-state_part_in_r²SCAN_eV": 0.64, "final-state_part_in_r²SCAN_eV": -3.05}], "in_r²SCAN": {"bader_charge_without_and_with_the_hole_e": [-1.17, -0.77], "species'_gain_of_bader_electrons_with_the_hole": 0.88, "correction_for_the_hole's_images_already_included_eV": 0.0}}, {"line": "C 1s", "atom": "C3", "which_is": "C in C8H10O2Ru, bonded to O and Ru, and to 3 Mo of the surface", "atoms_like_it_with_itself": 1, "bond_lengths_ang": {"O": [1.26], "Ru": [2.02], "surface Mo": [2.05, 2.41, 2.55]}, "height_over_the_clean_face's_outermost_heavy_atom_ang": 0.5, "binding_energy_eV": {"r²SCAN": 284.97, "RPBE": 284.98, "PBEsol": 285.2}, "shifts": [{"from": "free Ru(dmbd)(CO)3's C bonded to O and Ru", "eV": {"r²SCAN": -2.95, "RPBE": -2.82, "PBEsol": -2.65}, "initial-state_part_in_r²SCAN_eV": 0.67, "final-state_part_in_r²SCAN_eV": -3.62}], "in_r²SCAN": {"bader_charge_without_and_with_the_hole_e": [0.28, -0.4], "species'_gain_of_bader_electrons_with_the_hole": 1.1, "correction_for_the_hole's_images_already_included_eV": 0.0}}, {"line": "C 1s", "atom": "C4", "which_is": "C in CO, bonded to O, and to 3 Mo of the surface", "atoms_like_it_with_itself": 1, "bond_lengths_ang": {"O": [1.17], "surface Mo": [2.0, 2.54, 2.65]}, "height_over_the_clean_face's_outermost_heavy_atom_ang": 0.7, "binding_energy_eV": {"r²SCAN": 285.3, "RPBE": 285.2, "PBEsol": 285.43}, "shifts": [{"from": "free Ru(dmbd)(CO)3's C bonded to O and Ru", "eV": {"r²SCAN": -2.61, "RPBE": -2.59, "PBEsol": -2.41}, "initial-state_part_in_r²SCAN_eV": 0.44, "final-state_part_in_r²SCAN_eV": -3.05}], "in_r²SCAN": {"bader_charge_without_and_with_the_hole_e": [0.62, -0.06], "species'_gain_of_bader_electrons_with_the_hole": 1.1, "correction_for_the_hole's_images_already_included_eV": 0.0}}, {"line": "O 1s", "atom": "O5", "which_is": "O in CO, bonded to C", "atoms_like_it_with_itself": 1, "bond_lengths_ang": {"C": [1.17]}, "height_over_the_clean_face's_outermost_heavy_atom_ang": 1.6, "binding_energy_eV": {"r²SCAN": 531.37, "RPBE": 531.32, "PBEsol": 531.42}, "shifts": [{"from": "free Ru(dmbd)(CO)3's O bonded to C", "eV": {"r²SCAN": -2.7, "RPBE": -2.76, "PBEsol": -2.6}, "initial-state_part_in_r²SCAN_eV": 0.26, "final-state_part_in_r²SCAN_eV": -2.96}], "in_r²SCAN": {"bader_charge_without_and_with_the_hole_e": [-1.14, -0.75], "species'_gain_of_bader_electrons_with_the_hole": 0.98, "correction_for_the_hole's_images_already_included_eV": 0.0}}, {"line": "C 1s", "atom": "C6", "which_is": "C in C8H10O2Ru, bonded to O and Ru", "atoms_like_it_with_itself": 1, "bond_lengths_ang": {"O": [1.15], "Ru": [1.86]}, "height_over_the_clean_face's_outermost_heavy_atom_ang": 2.1, "binding_energy_eV": {"r²SCAN": 286.46, "RPBE": 286.26, "PBEsol": 286.47}, "shifts": [{"from": "free Ru(dmbd)(CO)3's C bonded to O and Ru", "eV": {"r²SCAN": -1.45, "RPBE": -1.54, "PBEsol": -1.38}, "initial-state_part_in_r²SCAN_eV": 0.89, "final-state_part_in_r²SCAN_eV": -2.34}], "in_r²SCAN": {"bader_charge_without_and_with_the_hole_e": [0.99, 0.34], "species'_gain_of_bader_electrons_with_the_hole": 0.92, "correction_for_the_hole's_images_already_included_eV": -0.01}}, {"line": "C 1s", "atom": "C7", "which_is": "C in C8H10O2Ru, bonded to 3 C and Ru", "atoms_like_it_with_itself": 2, "bond_lengths_ang": {"C": [1.41, 1.45, 1.5], "Ru": [2.24]}, "height_over_the_clean_face's_outermost_heavy_atom_ang": 3.1, "binding_energy_eV": {"r²SCAN": 284.86, "RPBE": 284.84, "PBEsol": 284.98}, "shifts": [{"from": "free Ru(dmbd)(CO)3's C bonded to 3 C and Ru", "eV": {"r²SCAN": -1.06, "RPBE": -1.15, "PBEsol": -1.01}, "initial-state_part_in_r²SCAN_eV": 1.08, "final-state_part_in_r²SCAN_eV": -2.14}], "in_r²SCAN": {"bader_charge_without_and_with_the_hole_e": [-0.08, -1.21], "species'_gain_of_bader_electrons_with_the_hole": 0.84, "range_of_the_like_atoms'_initial-state_shifts_from_this_one_eV": [0.0, 0.07], "correction_for_the_hole's_images_already_included_eV": -0.02}}, {"line": "C 1s", "atom": "C8", "which_is": "C in C8H10O2Ru, bonded to 2 H, C and Ru", "atoms_like_it_with_itself": 2, "bond_lengths_ang": {"H": [1.08, 1.08], "C": [1.39], "Ru": [2.39]}, "height_over_the_clean_face's_outermost_heavy_atom_ang": 3.1, "binding_energy_eV": {"r²SCAN": 283.86, "RPBE": 283.89, "PBEsol": 283.97}, "shifts": [{"from": "free Ru(dmbd)(CO)3's C bonded to 2 H, C and Ru", "eV": {"r²SCAN": -0.87, "RPBE": -0.97, "PBEsol": -0.83}, "initial-state_part_in_r²SCAN_eV": 1.33, "final-state_part_in_r²SCAN_eV": -2.2}], "in_r²SCAN": {"bader_charge_without_and_with_the_hole_e": [-0.15, -1.24], "species'_gain_of_bader_electrons_with_the_hole": 0.84, "range_of_the_like_atoms'_initial-state_shifts_from_this_one_eV": [0.0, 0.3], "correction_for_the_hole's_images_already_included_eV": -0.03}}, {"line": "Mo 3d5/2", "atom": "Mo9", "which_is": "surface Mo bonded to O and 10 Mo, and to O and C of the species", "atoms_like_it_with_itself": 1, "bond_lengths_ang": {"O": [2.06], "Mo": "2.62 to 3.18", "species O": [2.34], "species C": [2.41]}, "height_over_the_clean_face's_outermost_heavy_atom_ang": -1.1, "binding_energy_eV": {"r²SCAN": 228.24, "RPBE": 228.19, "PBEsol": 228.19}, "shifts": [{"from": "the substrate's own line", "eV": {"r²SCAN": 0.35, "RPBE": 0.29, "PBEsol": 0.29}, "initial-state_part_in_r²SCAN_eV": 0.48, "final-state_part_in_r²SCAN_eV": -0.13}], "in_r²SCAN": {"bader_charge_without_and_with_the_hole_e": [0.6, 0.15], "correction_for_the_hole's_images_already_included_eV": 0.0}}, {"line": "O 1s", "atom": "O10", "which_is": "surface O bonded to 3 Mo, and to Ru of the species", "atoms_like_it_with_itself": 1, "bond_lengths_ang": {"Mo": [2.04, 2.05, 2.2], "species Ru": [2.16]}, "height_over_the_clean_face's_outermost_heavy_atom_ang": 0.1, "binding_energy_eV": {"r²SCAN": 530.44, "RPBE": 530.51, "PBEsol": 530.78}, "in_r²SCAN": {"bader_charge_without_and_with_the_hole_e": [-1.11, -0.77], "correction_for_the_hole's_images_already_included_eV": 0.0}}, {"line": "Mo 3d5/2", "atom": "Mo11", "which_is": "surface Mo bonded to O and 10 Mo, and to C and Ru of the species", "atoms_like_it_with_itself": 2, "bond_lengths_ang": {"O": [2.2], "Mo": "2.63 to 3.18", "species C": [2.05], "species Ru": [2.66]}, "height_over_the_clean_face's_outermost_heavy_atom_ang": -1.2, "binding_energy_eV": {"r²SCAN": 227.91, "RPBE": 227.89, "PBEsol": 227.88}, "shifts": [{"from": "the substrate's own line", "eV": {"r²SCAN": 0.01, "RPBE": 0.0, "PBEsol": -0.01}, "initial-state_part_in_r²SCAN_eV": 0.05, "final-state_part_in_r²SCAN_eV": -0.04}], "in_r²SCAN": {"bader_charge_without_and_with_the_hole_e": [0.44, -0.04], "range_of_the_like_atoms'_initial-state_shifts_from_this_one_eV": [0.0, 0.17], "correction_for_the_hole's_images_already_included_eV": 0.0}}, {"line": "Mo 3d5/2", "atom": "Mo12", "which_is": "surface Mo bonded to 2 O and 10 Mo, and to O and C of the species", "atoms_like_it_with_itself": 1, "bond_lengths_ang": {"O": [2.05, 2.07], "Mo": "2.62 to 3.20", "species O": [2.27], "species C": [2.55]}, "height_over_the_clean_face's_outermost_heavy_atom_ang": -1.1, "binding_energy_eV": {"r²SCAN": 228.42, "RPBE": 228.37, "PBEsol": 228.37}, "shifts": [{"from": "the substrate's own line", "eV": {"r²SCAN": 0.52, "RPBE": 0.47, "PBEsol": 0.48}, "initial-state_part_in_r²SCAN_eV": 0.62, "final-state_part_in_r²SCAN_eV": -0.1}], "in_r²SCAN": {"bader_charge_without_and_with_the_hole_e": [0.81, 0.35], "correction_for_the_hole's_images_already_included_eV": 0.0}}], "agreement_of_the_functionals": {"shifts_whose_sign_they_agree_on": 10, "shifts_whose_sign_they_disagree_on": 0, "other_shifts_within_0.1_eV_of_zero_in_one_or_more": 1, "their_mean_span": "0.15 eV, or 10% of the shifts' mean size"}, "clean_face's_top_atoms'_binding_energies_in_r²SCAN_eV": ["O bonded to 3 Mo, 0.0 Å deep: 530.12", "Mo bonded to 2 O and 10 Mo, 1.1 Å deep: 228.29", "Mo bonded to O and 10 Mo, 1.2 Å deep: 228.05", "Mo bonded to 14 Mo, 3.4 Å deep: 228.01"], "structure": {"about": "In Å, with z along the outward normal. The atoms with lines are numbered, and the rest of the species and the slab's nearest atoms follow.", "cell_ang": [[10.891, 0.0, 0.0], [-3.63, 10.268, 0.0], [0.0, 0.0, 22.0]], "atoms": ["Ru1 0.00 0.00 0.00", "O2 -0.33 -2.98 -0.61", "C3 -0.16 -1.78 -0.95", "C4 -1.90 2.68 -0.76", "O5 -2.36 3.10 0.22", "C6 -1.74 -0.09 0.67", "C7 1.51 -0.27 1.63", "C8 0.10 1.75 1.63", "Mo9 1.02 -3.18 -2.51", "O10 1.65 0.32 -1.36", "Mo11 0.06 -0.58 -2.60", "Mo12 -1.59 -3.22 -2.48", "C 0.39 -1.05 1.95", "C 2.84 -0.91 1.39", "C 1.35 1.17 1.49", "C 2.53 2.00 1.09", "H 0.48 -2.13 1.90", "H -0.38 -0.69 2.63", "H 2.74 -1.98 1.23", "H 3.37 -0.49 0.53", "H 3.48 -0.75 2.27", "H 3.08 1.59 0.24", "H 3.23 2.04 1.93", "H 2.22 3.02 0.84", "H -0.02 2.79 1.33", "H -0.66 1.37 2.30", "O -2.76 -0.15 1.19", "Mo -0.84 1.98 -2.32", "Mo 2.94 -0.70 -2.55", "Mo 2.04 1.91 -2.59", "O -3.09 -2.31 -1.41", "O 2.51 -2.32 -1.37", "O -2.15 -4.92 -1.43", "Mo -3.48 1.86 -2.58", "O 0.81 2.88 -1.35", "Mo -2.57 -0.66 -2.56", "Mo -1.71 4.59 -2.59", "Mo -0.72 -1.93 -4.79", "Mo 1.10 0.69 -4.77", "Mo -0.71 -5.81 -2.56", "Mo 2.00 -1.90 -4.73", "Mo 0.18 -4.47 -4.78", "Mo -2.54 -4.49 -4.77", "Mo 3.85 -3.25 -2.55", "Mo -4.44 -3.14 -2.62", "O -3.98 0.24 -1.43", "Mo -1.61 0.66 -4.79", "O -1.24 -7.43 -1.44", "O 3.38 -4.88 -1.41", "Mo -3.53 -5.68 -2.65", "Mo 2.90 -4.47 -4.73"]}, "run_times": ["the ground state of a slab in VASP, in PBEsol and then RPBE and then r²SCAN (95 atoms): 3,266 s on 16 vCPUs (AMD EPYC).", "a core hole of a slab in VASP, in PBEsol and then RPBE and then r²SCAN, 12 runs (95 atoms): 2,543 to 4,902 s each on 16 vCPUs (AMD EPYC, Intel Xeon)."]}